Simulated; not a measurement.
{"formula": "LiI", "space_group": "Fm-3m", "property": "the elastic constants, and the bulk, shear and Young's moduli, in a hybrid", "method": {"name": "small strains in a hybrid, starting from the crystal as relaxed in PBE0", "program": "dft", "run_in": "PBE0", "as_run": ["The DFT code strained the relaxed crystal in PBE0. Its stresses are corrected for a coarse k-mesh by runs of r²SCAN."], "in_general": "The crystal is strained slightly along each independent direction, in the hybrid that relaxed it and its own magnetic order. Each cell's atoms are relaxed on a coarse k-mesh, and r²SCAN's change of stress on a fine one corrects for that, except in a magnetic or correlated insulator, or where a strain nearly closes r²SCAN's gap. The moduli are Hill's means at 0 K. The DFT code relaxes the crystal and each strained cell's atoms, and gives the stresses. Our own scripts combine them and fit the constants."}, "notes": ["The DFT code strained the relaxed crystal in PBE0. Its stresses are corrected for a coarse k-mesh by runs of r²SCAN."], "structure": {"cell": {"a": 5.999}, "sites": [["Li", "4a", 0, 0, 0], ["I", "4b", 0.5, 0.5, 0.5]], "relaxed_in": "PBE0", "starting_structure": "a measured one from the Crystallography Open Database"}, "values": {"bulk_modulus_in_GPa": 20, "shear_modulus_in_GPa": 13, "Young's_modulus_in_GPa": 32}, "notes_on_the_results": {"notes": ["Elastic constants in GPa (atoms relaxed under strains of about 1%): C₁₁ = 34.4, C₁₂ = 13.3, C₄₄ = 15.2.", "A polycrystal, by Hill's mean: bulk modulus 20.3 GPa, shear modulus 13.1 GPa, Young's modulus 32.4 GPa, Poisson's ratio 0.23.", "Held at the hybrid's lattice and not its own, and with its atoms relaxed, r²SCAN gives a bulk modulus of 21.8 GPa and a shear modulus of 14.2 GPa."]}, "run_times": {"this_calculation": ["r²SCAN relaxation in a fixed cell for the elastic constants, 3 runs (2 atoms, 7×7×7 k-mesh, 1 step): 2 s each on 4 vCPUs (AMD EPYC), summing to 6 s.", "PBE0 relaxation in a fixed cell for the elastic constants, 2 runs (2 atoms, 4×4×4 k-mesh, 1 step): 5 s each on 16 vCPUs (AMD EPYC).", "r²SCAN single point for the elastic constants, 4 runs (2 atoms): from 1 s (4×4×4 k-mesh) to 1 s (7×7×7 k-mesh) on 4 vCPUs (AMD EPYC), summing to 4 s.", "Together these used 3.3 vCPU-minutes."]}}